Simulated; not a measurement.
{"formula": "Yb2CrH6", "space_group": "Fm-3m", "property": "band gap", "method": {"name": "HSE06, without phonons or spin–orbit coupling", "program": "dft", "known_error": "In our tests on 44 magnetic insulators of 3d metals, HSE06 missed the measured gap, mostly an edge of absorption, by 0.7 eV on average, and was usually too wide."}, "notes": ["The least direct gap is taken within one spin.", "HSE06's band edges were sought on its k-mesh, at points where the ground state's bands lie at or near their edges, and where its own levels pointed to a narrower gap. So a place that symmetry doesn't fix is usually taken from those bands, and is only rough.", "HSE06 can open a false gap in a magnetic chalcogenide, pnictide or intermetallic compound of V, Cr, Fe, Co or Ni that is really a metal, or make a real gap far too wide: in one of our tests three times the measured one.", "HSE06 with spin–orbit coupling isn't set up here for magnets.", "Spin–orbit coupling, which is left out, may change this gap.", "Coordinates of k are in the reciprocal axes of the conventional cell.", "The remaining notes are on the crystal's structure and ground state.", "r²SCAN binds trivalent Yb too weakly, by about 0.6 eV for each Yb atom beyond its usual error, and divalent YbCl₂ by 0.4, in our tests against measurement.", "r²SCAN can give a metal moments that are too large, or that the real one lacks, and can choose the wrong order.", "r²SCAN puts the magnetic metals Cr, Fe and Co too low in energy beside many of their compounds, so this crystal's energy above the hull may be too high."], "caution": "The crystal's structure or ground state is in some doubt; see the notes after the results.", "values": {"band_gap_eV": 1.11, "gap_type": "indirect", "valence_top_at": "near k = (0.58, 0.58, 0.13)", "conduction_bottom_at": "X", "least_direct_gap_eV": 1.42, "least_direct_gap_at": "X", "band_gap_with_spin_orbit_eV": null}, "structure": {"cell": {"a": 7.033}, "sites": [["Yb", "8c", 0.25, 0.25, 0.25], ["Cr", "4a", 0, 0, 0], ["H", "24e", 0.2434, 0, 0]], "relaxed_in": "r²SCAN", "starting_structure": "a calculated one from the Alexandria database"}, "ground_state": {"method": "r²SCAN", "program": "dft", "energy_above_hull_meV_per_atom": 20, "band_gap_eV": 0.0, "band_gap_with_spin_orbit_eV": 0.0, "magnetic_order": "ferromagnetic", "kind_of_order_is_decided_in_this_method": false}, "notes_on_the_results": {"notes": ["Both edges belong to the minority spin.", "The structure was relaxed as a metal's, since r²SCAN leaves it no gap.", "The remaining notes are on the crystal's structure and ground state.", "A distortion to a lower symmetry strains the crystal by up to 0.7% and shifts atoms by up to 0.01 Å, which is averaged out in the structure that is given.", "r²SCAN puts ytterbium's filled 4f states too high, which often closes a gap, and then makes its magnetic order unreliable. In that functional the crystal's electrons nearly fill whole bands, so the real one may well be a semiconductor.", "Spin–orbit coupling takes the ground state's density of states at the Fermi level from 0.26 to 1.27 per eV per atom. So large a change may come from a sharp peak, and is then unreliable."]}, "run_times": {"this_property": ["HSE06 single point with band energies (9 atoms, 6×6×6 k-mesh, bands at 6 k-points, spin-polarised): 2.4 min on 16 vCPUs (Intel Xeon)."]}}